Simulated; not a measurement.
{"property": "capture of carriers at a defect's level", "host": "β-Si₃N₄", "formula": "Si3N4", "space_group": "P6_3/m", "defect": "B on a site of Si next to an interstitial O", "symbol": "B_Si–O_i", "level": "(0/-1)", "method": "Every value is calculated by DFT, and not measured, in our plane-wave PAW DFT code. Each is under its method's name: the screened hybrid HSE06; DD-r²SCAN, which is r²SCAN with a share of 1/ε∞ = 0.248 of unscreened exact exchange; the middle-range hybrid HISS; or plain r²SCAN, whose gap is too narrow. The cell has 168 sites, on r²SCAN's lattice, with one mean-value k-point and smooth cutoffs centred on 510 eV (HSE06 and HISS) and 540 eV (DD-r²SCAN and r²SCAN). Each charge's start came from a search of many sites, shapes and spins in r²SCAN and HSE06, on an earlier build. HSE06 relaxed those starts. To find two states that a downhill path joins, one charge's structure is then given the other charge and relaxed. Each method relaxed both states at those spins, and followed each along the line through the minima, with closed shells kept unpolarised. Lower electronic states were searched for at both minima's structures, and not at the other points. The points take a looser SCF tolerance than the default, which moved a test's energy by under 0.2 meV. Where the carrier leaves its orbital on the defect, the difference of the two curves is extended as a straight line. Levels have Kumagai and Oba's correction (Phys. Rev. B 89, 195205), and count from that method's own band edges. The ions beyond the cell are added, as a second vibration that a point charge displaces, to the relaxation energies, Huang–Rhys factors, light, barriers and cross-sections. Cross-sections follow Alkauskas, Yan and Van de Walle (Phys. Rev. B 90, 075202), on each method's anharmonic curves. All take HSE06's electron–phonon coupling with the bands within 26 meV of the edge, uncorrected for the cell's charge, and a point charge's Sommerfeld factor at HSE06's harmonic mean mass. That analysis is by our own code. There is no spin–orbit coupling, dispersion term, vibrational entropy or narrowing of the gap by vibrations.", "lab_check": {"result": "This kind missed most of the marks that were set before it was compared with measurements. Only its levels passed. The figures are HSE06's, mostly for Si, Ge and GaN, and no gate oxide or silicon nitride was checked.", "levels": "Passed in HSE06 and DD-r²SCAN, and missed in the other two. 55 of 57 were found, and missed by 0.13 eV on average (10% of the gap), and by up to 0.67. DD-r²SCAN's missed by 0.13, HISS's by 0.18 and r²SCAN's by 0.28. Differences within a host missed by 0.14 eV, which is 90% of their mean size, though those over 0.2 eV had the right sign in 93% of pairs. The only three in oxides (Ga₂O₃ and ZnO) were all about 0.4 eV too shallow (34 to 71% of their depth). HSE06's gaps of GaN and AlN are 8% too narrow, and the other hybrids' 5 to 16% too wide. Oxides' gaps may be further off.", "relaxation_energies": "Missed. 20 were too large by 0.17 eV on average (53% of the measured mean), as an offset and not a factor, and the other hybrids' were larger still. In GaN about 0.07 eV of that comes from how the measured ones are defined. Changes within a host were good to 28%, and those over 0.1 eV had the right sign in 96% of pairs. Ten phonon energies were 37% too low, largely as they leave out the ions beyond the cell.", "light": "Missed. All 16 energies were too low, by 0.45 eV on average (17%; DD-r²SCAN's missed by 12% and HISS's by 11%) and by up to 1.3 in ZnO, though changes over 0.2 eV within a host all had the right sign. Ten widths in GaN were within 11% on average, but their order was unreliable.", "cross_sections": "Missed badly. 30 of 44 got a value. The 16 that release under three times their relaxation energy were off by a median factor of 10, and by up to 10⁵. The other 14 were off by a median factor of about 6,000, and by up to 10¹⁰ or more, nearly all too low, as were all 7 at attractive centres.", "barriers": "Missed. The cross-sections' own had a value for only 11, which missed by 0.02 eV on average, or as much as their size. Of the 16 classical barriers on the curves, 8 were under 0.1 eV, and the rest were 0.12 to 2.3 eV. So a high barrier or a small cross-section here doesn't show that the real capture is slow."}, "known_error": "A random sample, of 69 levels of 25 defects, was repeated in HSE06 in a cell about twice as large, at one k-point. In gaps over 2 eV the levels moved by 0.3% of the gap on average, the relaxation energies by 1.5% of their mean and the barriers by 5% of theirs. In narrower gaps those were 1.3%, 7% and 27%, the last mostly in a few cases. Cross-sections typically moved under twofold, but at worst by over 10⁵ (in Ge). By the later, fuller set of those repeats, about one in nine distances between the minima, and one in seven Huang–Rhys factors, moved by 10% or more. Searching 26 crossings in all coordinates changed their barriers by about 20% of their mean, and lowered 5 by over 0.1 eV. In a small cell, VASP's HSE06 repeated 172 sums of the two relaxation energies to 0.3% of their mean in the wider gaps, and to 0.5% in the narrower. In one more it ended in another electronic state, and was 55% higher. A barrier that rests on an extended curve is rough. Searching 61 defects again, with three times the random moves, found a lower state at 7 of their 183 stable charges (4%).", "definitions": "Q is the mass-weighted distance along the straight line from the higher charge's minimum (x = 0) to the lower's (x = 1). A charge's relaxation energy is its energy at the other's structure above its own minimum. Its phonon energy is from the cell's curvature along Q about that minimum, and its Huang–Rhys factor counts the phonons in its relaxation. A barrier on the curves is the least classical energy at which the two states meet, with the carrier at its band's edge. Tunnelling or a crossing off the line can make a real activation energy far lower, and a repulsive centre's field adds to it. Marcus's is (released − λ)²/4λ, for the mean relaxation energy λ, where the two are within twofold. A capture is inverted if it releases more than the final charge's relaxation energy. Light's energies are vertical ones, between the level and that band's edge. They're given where they lie in the gap and both charges keep the carrier on the defect, and don't show that it glows. A width is at half height, for a Gaussian. It takes one vibration along the line for all those in the cell, and so is narrower than they would give wherever soft and stiff ones both take part. A cross-section is for direct capture by many phonons alone, into one final structure, and is the coefficient over √(3kT/m), with the density-of-states mass. It leaves out capture through excited or hydrogen-like states, other vibrations, Auger capture and light, so a real one can be far larger. The carrier is taken to be in its band, though many oxides trap holes by themselves. A host's atom between the sites, with an empty site beside it, has sometimes just swung aside by about 1 Å, with its bonds whole. A small v is a vacancy.", "notes_with_values_in_HSE06_unless_they_name_another_method": ["Some of these results are doubtful; see the notes after them."], "band_gap_eV": {"HSE06": 5.77, "DD-r²SCAN": 6.95, "HISS": 6.62, "r²SCAN": 4.99}, "level_above_valence_band_eV": {"HSE06": 0.61, "DD-r²SCAN": 1.18, "HISS": 1.04, "r²SCAN": 0.22}, "distance_between_the_minima_u½Å": {"HSE06": 1.09, "DD-r²SCAN": 1.18, "HISS": 1.19, "r²SCAN": 0.55}, "longest_move_of_an_atom_Å": {"HSE06": 0.11, "DD-r²SCAN": 0.11, "HISS": 0.12, "r²SCAN": 0.05}, "part_of_each_relaxation_energy_from_ions_beyond_the_cell_eV": 0.21, "states": [{"charge": 0, "net_spin_μB": 1, "structure_in_HSE06": "One B lies on a 4-fold site of Si, with 4 N at 1.56 to 1.65 Å. One O lies between the sites, with 1 N at 1.48 Å and 1 Si at 1.76 Å. Those two atoms are 2.48 Å apart.", "relaxation_is_a_rough_one_from_an_extended_curve_in": "HSE06, DD-r²SCAN and r²SCAN", "relaxation_energy_eV": {"HSE06": 0.61, "DD-r²SCAN": 0.82, "HISS": 0.89, "r²SCAN": 0.29}, "phonon_energy_meV": {"HSE06": 57, "DD-r²SCAN": 62, "HISS": 64, "r²SCAN": 42}, "Huang_Rhys_factor": {"HSE06": 8.5, "DD-r²SCAN": 12.0, "HISS": 12.0, "r²SCAN": 3.5}}, {"charge": -1, "net_spin_μB": 0, "structure_in_HSE06": "One B lies on a 4-fold site of Si, with 4 N at 1.57 to 1.64 Å. One O lies between the sites, with 1 N at 1.48 Å and 1 Si at 1.76 Å. Those two atoms are 2.54 Å apart.", "relaxation_energy_eV": {"HSE06": 0.87, "DD-r²SCAN": 1.02, "HISS": 1.08, "r²SCAN": 0.38}, "phonon_energy_meV": {"HSE06": 70, "DD-r²SCAN": 73, "HISS": 75, "r²SCAN": 71}, "Huang_Rhys_factor": {"HSE06": 11.0, "DD-r²SCAN": 13.0, "HISS": 13.0, "r²SCAN": 4.1}}], "electron_capture": {"reaction": "B_Si–O_i(0) + e⁻ → B_Si–O_i(-1)", "centre": "neutral", "energy_released_eV": {"HSE06": 5.16, "DD-r²SCAN": 5.77, "HISS": 5.58, "r²SCAN": 4.77}, "barrier_rests_on_an_extended_curve_in": "r²SCAN", "barrier_on_the_curves_eV": {"HSE06": "over 2.5", "DD-r²SCAN": "over 2.5", "HISS": "over 2.5", "r²SCAN": "over 2.5"}, "Marcus's_barrier_eV": {"HSE06": "over 2.5", "DD-r²SCAN": "over 2.5", "HISS": "over 2.5", "r²SCAN": "over 2.5"}, "emitted_light_eV": {"HSE06": 4.29, "DD-r²SCAN": 4.75, "HISS": 4.51, "r²SCAN": 4.38}, "its_width_at_0_K_eV": {"HSE06": 0.65, "DD-r²SCAN": 0.69, "HISS": 0.71, "r²SCAN": 0.51}, "absorbed_light_that_frees_the_carrier_eV": {"HISS": 6.47}, "doubts_on_the_cross_section": "In HSE06 the capture releases over three times its relaxation energy, where one vibration gives far too little, and other routes usually take over. The coupling along the line is very weak, as it is where symmetry forbids it, so other vibrations, or a band just past the edge, may carry the capture.", "direct_multiphonon_cross_section_at_300_K_cm²": {"HSE06": "under 1e-24", "DD-r²SCAN": "under 1e-24", "HISS": "under 1e-24", "r²SCAN": "under 1e-24"}, "in_HSE06": {"coupling_eV_per_u½Å": 0.0025, "coupling_taken_at": "B_Si–O_i(0)", "Sommerfeld_factor_at_300_K": 1.0}}, "hole_capture": {"reaction": "B_Si–O_i(-1) + h⁺ → B_Si–O_i(0)", "centre": "attractive", "energy_released_eV": {"HSE06": 0.61, "DD-r²SCAN": 1.18, "HISS": 1.04, "r²SCAN": 0.22}, "barrier_rests_on_an_extended_curve_in": "HSE06, DD-r²SCAN, HISS and r²SCAN", "barrier_on_the_curves_eV": {"HSE06": 0.0, "DD-r²SCAN": 0.05, "HISS": 0.01, "r²SCAN": 0.0}, "Marcus's_barrier_eV": {"HSE06": 0.01, "DD-r²SCAN": 0.02, "HISS": 0.0, "r²SCAN": 0.01}, "emitted_light_eV": {"HISS": 0.16}, "absorbed_light_that_frees_the_carrier_eV": {"HSE06": 1.47, "DD-r²SCAN": 2.2, "HISS": 2.12, "r²SCAN": 0.61}, "doubts_on_the_cross_section": "A value over 4.2e-14 cm² passes what s-wave scattering allows at 300 K, so it only shows that the capture is very fast.", "direct_multiphonon_cross_section_at_300_K_cm²": {"HSE06": 4e-13, "DD-r²SCAN": 1.9e-13, "HISS": 3.5e-13, "r²SCAN": 1.2e-13}, "its_range_among_the_hybrids_in_decades": 0.3, "in_HSE06": {"coupling_eV_per_u½Å": 0.078, "coupling_taken_at": "B_Si–O_i(0)", "Sommerfeld_factor_at_300_K": 21.0, "coefficient_at_300_K_cm³_per_s": 4.6e-06, "cross_section_cm²": {"150 K": 8.1e-13, "450 K": 2.5e-13}, "its_activation_energy_near_300_K_eV": -0.03}}, "agreement_between_methods": {"the_level_lies": {"in the gap's lower half": "HSE06, DD-r²SCAN, HISS and r²SCAN"}, "the_lower_barrier_on_the_curves_is": {"the hole's": "HSE06, DD-r²SCAN, HISS and r²SCAN"}, "the_electron's_capture_is": {"inverted": "HSE06, DD-r²SCAN, HISS and r²SCAN"}, "the_hole's_capture_is": {"inverted": "HSE06, DD-r²SCAN and HISS", "not inverted": "r²SCAN"}, "range_of_λ_among_the_hybrids_as_percent_of_its_mean": 28}, "atoms_in_HSE06": {"orbital_that_takes_the_carrier": "By Löwdin's projections at x = 0.5 and one k-point, which can make like atoms differ, it has 51% on N4 (mostly p), 10% on N5 (mostly p) and 9% on N6 (mostly p), and 7% on the half of the atoms that is furthest from the defect.", "bonds_and_near_distances_that_change_most_Å_from_0_to_-1": ["Si3–N4 1.819 → 1.722", "Si2–N4 1.815 → 1.722", "N4–B1 1.648 → 1.567", "N3–B1 1.576 → 1.612", "N2–B1 1.555 → 1.588", "Si2–N7 1.732 → 1.761"], "columns": "atom | place at x = 0, in Å from the defect's middle | move to x = 1, in Å | moments at x = 0 and 1, in μB | Bader charges likewise", "nearest_atoms": ["B1 | 0.69 -0.66 0.79 | 0.08 -0.04 -0.01 | 0.01 0.00 | 2.25 2.26", "O1 | -0.69 0.66 -0.79 | -0.01 -0.01 0.00 | 0.01 0.00 | -0.93 -0.94", "N1 | 0.70 0.18 -0.59 | 0.01 0.00 -0.01 | 0.02 0.00 | -1.49 -1.50", "N2 | -0.55 -1.61 0.74 | 0.01 -0.01 0.00 | 0.00 0.00 | -2.33 -2.32", "N3 | 0.71 0.28 2.06 | 0.02 0.00 0.01 | 0.02 0.00 | -2.31 -2.32", "N4 | 2.05 -1.58 0.75 | 0.01 0.00 -0.02 | 0.59 0.00 | -1.78 -2.33", "Si1 | 0.40 2.04 -0.73 | 0.00 -0.02 0.00 | 0.00 0.00 | 3.20 3.20", "Si2 | 1.90 -3.39 0.72 | -0.01 0.10 0.00 | 0.03 0.00 | 3.18 3.18", "Si3 | 3.75 -0.92 0.72 | -0.08 -0.04 0.00 | 0.03 0.00 | 3.17 3.18", "N5 | 2.15 -1.65 3.52 | 0.00 0.00 0.11 | 0.10 0.00 | -2.32 -2.39", "N6 | 2.17 -1.66 -2.10 | 0.00 0.00 -0.10 | 0.08 0.00 | -2.34 -2.40", "N7 | 3.51 -4.03 0.71 | -0.01 0.01 0.00 | 0.00 0.00 | -2.39 -2.39"]}, "curves_in_HSE06": {"columns": "x | Q in u½Å | the cell's energy in eV above its own minimum, of B_Si–O_i(0) | of B_Si–O_i(-1). Brackets mark a point that the curve leaves out, as one charge's electrons are changing their state there or before it, and a dash one that wasn't obtained.", "points": ["-2.33 | -2.54 | 2.590 | 6.340", "-1.70 | -1.85 | 1.394 | 4.325", "-1.11 | -1.21 | 0.600 | 2.744", "-0.56 | -0.61 | 0.150 | 1.542", "0.00 | 0.00 | 0.000 | 0.659", "0.25 | 0.27 | 0.029 | 0.377", "0.50 | 0.55 | 0.110 | 0.170", "0.75 | 0.82 | 0.229 | 0.043", "1.00 | 1.09 | (0.342) | 0.000", "1.45 | 1.59 | (0.532) | 0.148", "1.90 | 2.08 | – | 0.613", "2.35 | 2.56 | – | 1.415", "2.80 | 3.06 | – | 2.618"]}, "repeats": {"HSE06_in_84_sites_at_one_k_point": {"note": "A relaxation energy is a rough one, from an extended curve.", "level_above_valence_band_eV": 0.61, "distance_u½Å": 1.07, "relaxation_energies_eV": [0.63, 0.87], "barriers_eV": {"electron": "over 2.5", "hole": 0.0}}, "HSE06_in_336_sites_at_one_k_point": {"note": "A relaxation energy is a rough one, from an extended curve.", "level_above_valence_band_eV": 0.59, "distance_u½Å": 1.15, "relaxation_energies_eV": [0.61, 0.87], "barriers_eV": {"electron": "over 2.5", "hole": 0.0}, "cross_sections_at_300_K_cm²": {"electron": "under 1e-24", "hole": 5.3e-13}}}, "host_crystal": {"primitive_cell_Å": ["0.0000 0.0000 -2.9061", "3.8027 -6.5865 0.0000", "-7.6055 0.0000 0.0000"], "supercell_matrix": [[0, 2, 1], [0, 1, -1], [-4, -1, 0]], "nearest_image_Å": 13.2, "means_over_directions_in_r²SCAN": {"optical_permittivity": 4.02, "static_permittivity": 7.75, "mean_longitudinal_optical_phonon_meV": 130}, "masses_of_one_band_and_valley_in_HSE06": {"electron": {"density_of_states": 0.71, "harmonic_mean": 0.47}, "hole": {"density_of_states": 1.0, "harmonic_mean": 0.96}}}, "notes_on_the_results": {"notes_with_values_in_HSE06_unless_they_name_another_method": ["This B_Si–O_i(0) lies 0.67 eV above the lowest that was found at that charge, and so is metastable. The level between the two charges' lowest states is at 1.27 eV from the valence band's edge.", "The search for starts, in HSE06 or r²SCAN, met a state well under its own lowest B_Si–O_i(0), at this charge or another, in which the host had rearranged further or another defect had formed. That state wasn't taken as a start."]}, "run_times": ["HSE06 relaxation and search for lower electronic states in our DFT code, 4 runs (169 atoms): 17 to 26 s each on one H100.", "HSE06 in our DFT code: both charges' relaxations, the points of both curves, and the searches for lower electronic states, 3 runs (85 to 337 atoms): 72 to 327 s each on one H100.", "HSE06 relaxation of the perfect supercell, and band edges in the primitive cell, in our DFT code, 3 runs (84 to 336 atoms): 9 to 15 s each on one H200.", "HSE06 electron–phonon couplings with the band edges in our DFT code, 2 runs (169 to 337 atoms): 111 to 357 s each on one H100.", "DD-r²SCAN in our DFT code: both charges' relaxations, the points of both curves, and the searches for lower electronic states (169 atoms): 165 s on one H100.", "DD-r²SCAN relaxation of the perfect supercell, and band edges in the primitive cell, in our DFT code (168 atoms): 16 s on one H200.", "HISS in our DFT code: both charges' relaxations, the points of both curves, and the searches for lower electronic states (169 atoms): 188 s on one H100.", "HISS relaxation of the perfect supercell, and band edges in the primitive cell, in our DFT code (168 atoms): 27 s on one H200.", "r²SCAN in our DFT code: both charges' relaxations, the points of both curves, and the searches for lower electronic states (169 atoms): 559 s on 32 vCPUs (AMD EPYC 9755).", "r²SCAN relaxation of the perfect supercell, and band edges in the primitive cell, in our DFT code (168 atoms): 9 s on 32 vCPUs (AMD EPYC).", "HSE06 search for the two states' crossing in all coordinates, in our DFT code (169 atoms): 285 s on one H100.", "two points in the RPA on HSE06's orbitals in our DFT code, in the small cell, 2 runs (85 atoms): 128 to 211 s each on one H100."]}